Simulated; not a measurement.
{"formula": "ScPd6Sb", "space_group": "P4/mmm", "property": "electron–phonon coupling and superconductivity", "method": {"name": "Harmonic phonons and their coupling to the electrons by linear response in PBEsol, with spin–orbit coupling, and then the isotropic Eliashberg equations, with an assumed μ* of 0.13, the conventional value (arXiv:cond-mat/9604124), which we take at the phonons' root mean square energy", "program": "dft", "known_error": "In our tests on 11 heavy superconductors it gave 0.4 to 3.4 times the measured transition temperatures, and typically 0.8 times."}, "notes": ["The mesh of phonons stands for a supercell 11 Å wide. The electrons' smearing of 0.4 eV, with which the phonons were calculated, can hide a weak charge-density wave. For the sums over the Fermi surface, the phonons and their coupling were interpolated onto a much denser mesh.", "A transition temperature of zero means that none was found down to 0.1 K.", "It's in PBEsol since we don't run r²SCAN's linear response with spin–orbit coupling."], "caution": "Some of these results are doubtful; see the notes after them.", "structure": {"cell": {"a": 5.628, "c": 4.018}, "sites": [["Sc", "1a", 0, 0, 0], ["Pd", "2f", 0, 0.5, 0], ["Pd", "4k", 0.2467, 0.2467, 0.5], ["Sb", "1c", 0.5, 0.5, 0]], "relaxed_in": "r²SCAN", "starting_structure": "a calculated one from the Alexandria database"}, "values": {"electron_phonon_coupling_lambda": 0.22, "lambda_by_the_element_that_moves": {"Sc": 0.01, "Pd": 0.16, "Sb": 0.04}, "three_lowest_branches_share_of_lambda_percent": 35, "most_strongly_coupled_share_of_the_zone_that_gives_half_of_lambda_percent": 31, "superconducting_temperature_K": 0.0, "superconducting_temperature_at_other_mu_star_K": {"0.10": 0, "0.16": 0}, "superconducting_temperature_anisotropic_K": 0.0, "sommerfeld_coefficient_with_phonon_enhancement_mJ_per_K2_per_mol_of_formula_units": 6.2, "states_of_both_spins_at_fermi_level_per_eV_per_atom": 0.27, "plasma_energy_eV": 3.0, "root_mean_square_fermi_speed_1e6_m_per_s": 0.45, "coupling_weighted_logarithmic_mean_phonon_energy_meV": 11, "coupling_weighted_root_mean_square_phonon_energy_meV": 14, "lambda_times_mean_square_phonon_energy_meV2": 42, "phonon_energy_below_which_half_of_lambda_lies_meV": 12, "highest_phonon_energy_meV": 28}, "ground_state": {"method": "r²SCAN", "program": "dft", "energy_above_hull_meV_per_atom": 23, "magnetic_order": "none"}, "notes_on_the_results": {"notes": ["The values aren't for the structure given, but for the one to which it relaxes again in PBEsol without spin–orbit coupling, where its volume is 2.3% smaller.", "The density of states is averaged over much less than 0.1 eV, and a mean over that range differs from it.", "With an eighth of the points on the mesh for the Fermi surface, λ comes out 1% lower. The full mesh's density of states is within 3% of the converged one. The phonons' own mesh wasn't refined. At q = (0.5, 0, 0) and q = (0.5, 0, 0.5) in the reciprocal axes of the cell that is given, where a distortion would double the primitive cell, the phonons are merely interpolated, so an instability there could be missed."]}, "run_times": {"this_property": ["PBEsol single point, 2 runs (8 atoms): 5 s (72 k-points) and 9 s (686 k-points) on 4 vCPUs (Intel Xeon).", "PBEsol relaxation (8 atoms, 300 k-points, 6 steps): 17 s on 4 vCPUs (Intel Xeon).", "PBEsol+SOC DFPT electron–phonon coupling with its ground state, Boltzmann resistivity and Eliashberg equations (8 atoms, 216 k-points, 8-point q-mesh, 4,096-point fine k- and q-mesh): 81 min on 60 vCPUs (Intel Xeon).", "Together these used 81 vCPU-hours."]}}